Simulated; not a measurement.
{"formula": "LaRuP2", "space_group": "P2_1/m", "property": "Bader charges", "method": {"name": "r²SCAN, with Bader's analysis of the density", "program": "our DFT code", "known_error": "In our tests on over 100 crystals, our DFT code's and VASP's mean charges of an element differed by 0.01 e in the median, and by about 0.3 e at most, in perchlorates, where our DFT code's match a calculation with all the electrons."}, "notes": ["Sites are numbered by element in the order of the structure's list, and are given only where an element's atoms differ by 0.05 e or more.", "A Bader charge is not an oxidation state: in a salt it's usually smaller, and in an alloy it also counts how the atoms share the space.", "Our own script averages the atoms' charges, and gives any maximum of the density on a bond between two like atoms of a non-metal or metalloid to those atoms.", "Electrons between the atoms, as in an electride, count as an atom's unless the density has a maximum there."], "structure": {"cell": {"a": 4.069, "b": 3.983, "c": 9.94, "beta": 93.04}, "sites": [["La", "2e", 0.212, 0.25, 0.2269], ["Ru", "2e", 0.7501, 0.25, 0.5007], ["P", "2e", 0.2651, 0.25, 0.6183], ["P", "2e", 0.6474, 0.25, 0.0066]], "relaxed_in": "r²SCAN", "starting_structure": "a calculated one from the Open Quantum Materials Database"}, "values": {"mean_charges_e": {"La": 1.63, "Ru": -0.21, "P": -0.71}, "charges_of_unlike_sites_e": {"P1": -0.67, "P2": -0.75}, "mean_basin_volumes_Å3": {"La": 21.6, "Ru": 16.2, "P": 21.3}}, "ground_state": {"method": "r²SCAN", "program": "our DFT code", "energy_above_hull_meV_per_atom": 108, "magnetic_order": "none"}, "run_times": {"this_property": ["Our DFT code, r²SCAN single point with Bader charges (8 atoms, 576 k-points): 15 s on 16 vCPUs (Intel Xeon)."]}}